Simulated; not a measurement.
{"formula": "Li3PaZr2Se6", "space_group": "C2/m", "property": "magnetic ground state among collinear orders", "method": {"name": "r²SCAN", "program": "dft", "known_error": "On compounds of Ce, Yb and the actinides in our tests, it told rightly whether a magnet has a net moment or is an antiferromagnet in 29 of 41, and gave moments to 30 of 43 that have no magnetic order. Its competing phases and elements may have used any of our builds. Put on one zero, their energies agreed within 0.13 meV per atom in nine of ten, but about one magnetic run in fifty ended in another state."}, "notes": ["The moments are spins alone, and a site's is that within a sphere whose radius is about 0.4 of its atom's shortest bond.", "The values with spin–orbit coupling rest on a further run, with no atom moved and the spins started along c. All the others leave it out.", "Few compounds of Pa have been made, so a missing competing phase is likelier than usual.", "A partly filled 5f shell has several states in r²SCAN, and a calculation can end in one that is up to 0.1 eV per atom above the lowest, with another gap and another ranking of the magnetic orders. In our tests, r²SCAN's volumes for metals with moments on uranium, plutonium or americium ran from 6% too small to 15% too large.", "The fillings of the 5f orbitals in these states weren't compared, so some of the difference between them may not be a coupling of the spins.", "DFT can miss strong correlation in the 5f bands of protactinium, so the real states at the Fermi level may be quite different.", "r²SCAN can give a metal moments that are too large, or that the real one lacks, and can choose the wrong order."], "caution": "Some of these results are doubtful; see the notes after them.", "values": {"magnetic_order": "antiferromagnetic", "kind_of_order_is_decided_in_this_method": true, "net_moment_μB_per_formula_unit": 0.0, "site_moments_μB": {"Pa": [0.93, -0.93], "Zr": [0.51, -0.51]}, "with_spin_orbit": {"sizes_of_spin_moments_μB": {"Pa": 0.81, "Zr": 0.52}}, "without_it_on_the_same_k_points": {"sizes_of_spin_moments_μB": {"Pa": 0.93, "Zr": 0.51}}, "list_of_orders": [{"order": "the ground state's order (spins opposed in all of the Pa–Zr pairs at 3.98 Å, all of the Pa–Pa pairs at 6.65 Å, all of the Pa–Zr pairs at 6.98 Å and all of the Pa–Pa pairs at 7.00 Å)", "energy_meV_per_magnetic_atom": -22}, {"order": "spins opposed in all of the Pa–Zr pairs at 3.98 Å, all of the Pa–Pa pairs at 6.65 Å, none of the Pa–Zr pairs at 6.98 Å and none of the Pa–Pa pairs at 7.00 Å", "energy_meV_per_magnetic_atom": -18.4}, {"order": "parallel spins", "energy_meV_per_magnetic_atom": 0}]}, "structure": {"cell": {"a": 6.675, "b": 11.563, "c": 7.019, "beta": 108.41}, "sites": [["Li", "2a", 0, 0, 0], ["Li", "4g", 0, 0.3302, 0], ["Pa", "2d", 0, 0.5, 0.5], ["Zr", "4h", 0, 0.1549, 0.5], ["Se", "4i", 0.2474, 0, 0.764], ["Se", "8j", 0.2467, 0.1735, 0.2503]], "relaxed_in": "r²SCAN", "starting_structure": "a calculated one from the Alexandria database"}, "ground_state": {"method": "r²SCAN", "program": "dft", "energy_above_hull_meV_per_atom": 37}, "notes_on_the_results": {"notes": ["By their coarse meshes of k-points, the list's energies can be several meV off.", "The moments on protactinium are the spins alone, without the orbital moment, which opposes the spin and is usually as large or larger. The real moments on protactinium, and their order, may be quite different, and in many such metals they vanish.", "Spins are parallel out to 3.79 Å, and opposed in all of the Pa–Zr pairs at 3.99 Å and in all of the Zr–Zr pairs at 4.00 Å.", "This is the lowest state found from 16 collinear starts. The list's distances and energies, per Pa or Zr atom, are from rougher runs with fewer k-points, on the structure relaxed from parallel spins. With the two compared states relaxed and with the full k-points, this state lies 25 meV per Pa or Zr atom below parallel spins. The list leaves out further states, from +1.7 up."]}}